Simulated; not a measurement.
{"formula": "La4Cu3MoO12", "space_group": "P2_1/m", "property": "spontaneous polarisation and its reversal", "method": {"name": "the symmetry of the structure as r²SCAN relaxed it, within 0.03 Å", "program": "dft", "known_error": "A shallow polar well can be lost in this method, as that of SbSI, a real ferroelectric, was in our tests."}, "notes": ["The remaining notes are on the crystal's structure and ground state.", "r²SCAN can choose the wrong magnetic order, or give one to a crystal that really has none."], "caution": "The crystal's structure or ground state is in some doubt; see the notes after the results.", "values": {"spontaneous_polarisation_μC_per_cm2": 0}, "structure": {"cell": {"a": 6.904, "b": 10.875, "c": 7.952, "beta": 90.02}, "sites": [["La", "4f", 0.2384, 0.0008, 0.1304], ["La", "4f", 0.2498, 0.5033, 0.6202], ["Cu", "2e", 0.1093, 0.25, 0.8376], ["Cu", "2e", 0.1104, 0.25, 0.4139], ["Cu", "2e", 0.5403, 0.25, 0.6335], ["Mo", "2e", 0.5816, 0.25, 0.1214], ["O", "2e", 0.2577, 0.25, 0.6259], ["O", "2e", 0.3175, 0.25, 0.1237], ["O", "2e", 0.7132, 0.25, 0.3192], ["O", "2e", 0.7132, 0.25, 0.9233], ["O", "4f", 0.0823, 0.0839, 0.8714], ["O", "4f", 0.0844, 0.0851, 0.3787], ["O", "4f", 0.4155, 0.5847, 0.3727], ["O", "4f", 0.4181, 0.5752, 0.8778]], "relaxed_in": "r²SCAN", "starting_structure": "a measured one from the Crystallography Open Database"}, "ground_state": {"method": "r²SCAN", "program": "dft", "energy_above_hull_meV_per_atom": 21, "magnetic_order": "antiferromagnetic", "kind_of_order_is_decided_in_this_method": false}, "notes_on_the_results": {"notes": ["The polar starting structure relaxes into one that isn't polar, and so has nothing to reverse.", "The remaining notes are on the crystal's structure and ground state.", "The crystal's relaxation began in space group Pm with 40 atoms in the primitive cell, and ended within 0.03 Å of the higher symmetry of space group P2_1/m.", "The magnetic order is undecided, since the lowest states are too close to rank with confidence.", "A non-collinear magnetic order, of which none was calculated, is likely to be lower.", "Without a U, the gap in r²SCAN of a compound with moments on an open d shell can be several times too narrow."]}}